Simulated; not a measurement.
{"formula": "Mn2Te3O8", "space_group": "C2/c", "property": "refractive index and optical absorption", "method": {"name": "r²SCAN+U by independent particles, moved to HSE06's gap, without excitons, local fields, phonons or spin–orbit coupling", "program": "dft", "known_error": "We have no test on magnets, and in our tests on 54 other crystals with direct gaps over 1.2 eV, it missed the refractive index measured below the gap by 3% on average."}, "notes": ["In a magnet one shift for all transitions is crude, and those within an ion's own shell, which colour many such crystals, are missing. If p, d or f levels of Te form a band edge, spin–orbit coupling mixes them, which can brighten a weak or forbidden transition, though not one that parity forbids, and can shrink the spread between polarisations.", "The onsets share the error of HSE06's gap. In our tests on eight chalcogenides of divalent manganese, HSE06 missed the measured gap by 0.3 eV on average, and was about 1 eV too narrow in the one oxide.", "The remaining notes are on the crystal's structure and ground state.", "In our tests on oxides, the gap in r²SCAN with a U missed measured ones by 0.5 eV on average, and was about as often too wide as too narrow.", "r²SCAN+U can choose the wrong magnetic order, or give one to a crystal that really has none."], "structure": {"cell": {"a": 12.933, "b": 5.411, "c": 11.917, "beta": 97.97}, "sites": [["Mn", "8f", 0.2294, 0.1991, 0.3511], ["Te", "4e", 0, 0.8606, 0.25], ["Te", "8f", 0.1378, 0.1878, 0.0573], ["O", "8f", 0.0762, 0.0756, 0.3528], ["O", "8f", 0.1157, 0.113, 0.6416], ["O", "8f", 0.1967, 0.3598, 0.1874], ["O", "8f", 0.239, 0.4848, 0.9722]], "relaxed_in": "r²SCAN+U (U = 1.7 eV on Mn)", "starting_structure": "a calculated one from the Materials Project"}, "values": {"refractive_index_at_long_wavelengths": 1.98, "electronic_permittivity": 3.93, "refractive_index_at_589_nm": 2.04, "refractive_index_at_589_nm_by_polarisation": {"at 37° from a": 1.99, "along b": 2.01, "at 29° from c": 2.12}, "birefringence_at_long_wavelengths": 0.115, "birefringence_at_589_nm": 0.127, "abbe_number": 24, "onset_of_direct_absorption_at_1_per_μm_eV": 3.86, "onset_above_band_gap_eV": 0.11, "onset_of_direct_absorption_at_10_per_μm_eV": 4.61, "direct_absorption_at_589_nm_per_μm": 0, "efficiency_of_an_ideal_solar_cell_0.5_μm_thick_by_direct_absorption_percent": 0.2}, "ground_state": {"method": "r²SCAN+U", "program": "dft", "energy_above_hull_meV_per_atom": 0, "magnetic_order": "antiferromagnetic"}, "notes_on_the_results": {"notes": ["Every transition is moved up by 0.89 eV, which makes the least direct gap 3.79 eV, as in HSE06. The band gap in HSE06 is 3.75 eV, and without phonons nothing is absorbed between the two.", "The transition across r²SCAN+U's least direct gap is weak: its Kane energy 2|p|²/m is 0.03 eV, as a mean over polarisations. Several states lie at each end, and the Kane energy is summed over those at one end. The first transition at that point whose mean Kane energy is 1 eV or more lies 1.02 eV higher.", "Some polarisation reaches 1 per μm at 3.83 eV, and at 3.98 eV all of them do, a spread of 0.15 eV. The first polarisation lies at 40° from a and the last at 20° from c, 78° apart.", "Up to 11 eV, the mean ε₂, smoothed, has a peak of 4.9 at 6.9 eV."]}, "run_times": {"this_property": ["HSE06 single point with band energies (52 atoms, 8 k-points, bands at 7 k-points, spin-polarised): 1.8 min on 32 vCPUs (AMD EPYC).", "r²SCAN+U single point with independent-particle optics, 2 runs (52 atoms, 48 k-points, spin-polarised): 2.6 min (1 k-point for the optics, 125 empty bands) and 95 min (209 empty bands) on 16 vCPUs (AMD EPYC).", "Together these used 27 vCPU-hours."]}}